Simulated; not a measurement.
{"material": "amorphous La₂O₃", "defect": "interstitial Li", "method": "These results are calculated by density functional theory, in the hybrid HSE06 unless a key names another functional. The film is modelled by 6 periodic cells, with no surface, which were chosen from 9 for a low energy and a wide gap. First the learned potential PET-MAD-S 1.6 quenched them from the melt at about 400 K/ps, with springs to keep hot anions from pairing. r²SCAN then aged each by keeping whichever of over 100 local disturbances lowered it, and r²SCAN+rVV10 relaxed it to zero stress. Plain r²SCAN then relaxed its atoms once more. Each site is a random hollow of a cell. The film only relaxes about the defect, and isn't melted or annealed with it, so an impurity that was there during growth may be bonded otherwise. The search can move the defect by a bond or more, and to another place at each charge. Our plane-wave PAW DFT code relaxed each charge at fixed volume and spin, first in r²SCAN (500 eV) from distorted starts and from the neighbouring charges' structures, and then in HSE06 (450 eV) from the best of those, at Γ. Spin–orbit coupling and zero-point motion are left out. Charged cells have Kumagai and Oba's correction, and vertical levels that of Gake et al., both in our own code, with the film's dielectric constants from perturbation theory in r²SCAN, at Γ in one to three of its cells.", "known_error": "In our tests, mostly on vacancies, H and main-group guests in oxides and nitrides, a site's thermodynamic level in HSE06 moved by 0.05 eV in VASP at the same structures (root mean square), by 0.2 in a cell four times as large, and by 0.2 with 60% more starts, which moved a mean of six sites by 0.1. Most hardly moved, and a few by 1 eV or more. Those starts moved HSE06's vertical levels by 0.4 eV, and formation energies in both HSE06 and r²SCAN by 0.2, apart from two sites in Si₃N₄. Where we compared them, HSE06's gaps of such cells lay from about 1.5 eV under measured ones (SiO₂ and AlN) to about 1 over (Nb₂O₅), so whether a level near an edge is in a real film's gap isn't settled.", "check_against_measurements": "In HSE06, eleven vertical levels in amorphous oxides were 0.9 eV from measured absorption, photoemission and detrapping energies (root mean square), which misses our bar of 0.6, though an absorption also has the attraction that these leave out. The error in a change was 1.2 eV, against 2.1 for predicting none. HSE06's thermodynamic levels in two silicate glasses failed against redox potentials in melts: under 80% of pairs were in order, and changes were worse than predicting none. A melt compensates each charge and these cells don't, and the errors follow the defect's charge, by about 1 eV for each unit.", "definitions": "A level is the Fermi level at which two relaxed charges are equal in energy, whatever barrier lies between them. A vertical level keeps the atoms of its first charge, and has no attraction between electron and hole. Each method's edges are its own highest filled and lowest empty levels of the same cell with nothing added. They can be tail states, and they and the film's own traps can lie on the miscoordinated atoms that a fast quench leaves. U is the level at which a charge gains an electron less that at which it loses one. It is given only at sites where every carrier is on or beside the defect, and the spin on the Li changes in both steps with no bond between anions made or broken, so its mean needn't be the difference of the mean levels. A carrier counts as spread if under about half of it lies in a sphere of 15 atoms' volume. So small a cell can't hold a shallow, hydrogen-like state. A state with no unpaired electron is spin-restricted. Each method has its own state of each charge, which is the lowest that it found, except that one with a spread carrier has to be 0.7 eV lower to count, and one with a carrier trapped elsewhere 0.5 eV. Charges that weren't tried can be lower, as the film itself can trap further carriers. A bond is any contact within 0.45 Å of the covalent radii's sum that no third atom bridges at over 80°. Formation energies have the Fermi level at the method's own valence edge, and exchange atoms with bcc Li. They leave out what the glass itself gained, where undoing the defect shows a gain. If the Li held all the change, its formal valence would be the charge. An atom's spin or share is that in its Voronoi cell.", "charges_tried": ["+1", "0"], "site": "2 of 6", "place_angstrom": [9.2, 2.0, 11.29], "the_host_cells_atoms_by_number_of_bonds_in_r2scan": {"La": {"5": 3, "6": 22, "7": 17}, "O": {"3": 2, "4": 45, "5": 16}}, "structure_before_relaxing_made_from_the_r2scan_host": {"lattice_angstrom": [[12.335, 0.01, 0.877], [-0.002, 11.913, -0.196], [0.878, -0.191, 12.396]], "positions_angstrom": {"La1": [11.72, 5.11, 2.46], "La2": [-0.55, 11.29, 6.89], "La3": [0.9, 1.71, 1.1], "La4": [11.91, 8.24, 10.0], "La5": [2.47, 1.95, 6.88], "La6": [9.35, 4.81, 5.57], "La7": [5.28, 7.83, 4.28], "La8": [2.35, 6.82, 10.93], "La9": [1.89, 8.21, 2.51], "La10": [5.73, 7.85, 12.79], "La11": [8.53, 6.84, 8.87], "La12": [2.26, 8.27, 6.53], "La13": [7.99, 1.18, 5.45], "La14": [11.58, 1.24, 11.37], "La15": [8.39, 9.95, 6.96], "La16": [6.01, 4.24, 5.28], "La17": [12.45, 4.73, 8.74], "La18": [10.78, 10.87, 4.15], "La19": [6.68, 4.96, 1.93], "La20": [8.9, 7.6, 3.57], "La21": [12.09, 2.6, 5.4], "La22": [7.6, 1.67, 12.26], "La23": [9.28, 2.29, 2.24], "La24": [8.81, 10.61, 10.52], "La25": [4.78, 1.64, 3.23], "La26": [5.71, 0.94, 9.25], "La27": [4.99, 11.0, 5.89], "La28": [4.18, 5.23, 8.03], "La29": [11.47, 10.15, 0.89], "La30": [1.86, 11.37, 3.78], "La31": [7.36, 10.86, 2.18], "La32": [6.46, 4.61, 10.71], "La33": [4.02, 11.33, 0.02], "La34": [5.31, 8.68, 8.92], "La35": [8.42, 8.11, 0.33], "La36": [2.36, 10.85, 9.66], "La37": [3.16, 4.82, 1.18], "La38": [2.68, 2.66, 10.33], "La39": [10.42, 4.86, 11.69], "La40": [9.26, 2.66, 8.71], "La41": [11.43, 7.8, 6.16], "La42": [2.6, 4.99, 4.57], "O43": [13.7, 0.99, 9.83], "O44": [10.68, 9.62, 11.58], "O45": [9.04, 0.3, 3.48], "O46": [5.75, 0.48, 1.49], "O47": [4.12, 3.51, 6.28], "O48": [9.9, 0.02, 6.37], "O49": [3.83, 12.54, 10.68], "O50": [4.22, 10.81, 8.15], "O51": [10.41, 9.34, 8.23], "O52": [6.82, 8.51, 2.63], "O53": [7.16, 2.91, 3.63], "O54": [9.44, 6.22, 1.58], "O55": [1.07, 9.84, 7.94], "O56": [4.53, 5.93, 11.65], "O57": [6.68, -0.18, 10.95], "O58": [13.6, 3.72, 6.82], "O59": [6.92, 11.98, 7.09], "O60": [12.28, 0.83, 3.84], "O61": [8.77, 4.7, 9.81], "O62": [4.46, 9.42, 14.0], "O63": [2.85, 0.79, 2.04], "O64": [1.49, 7.08, 4.57], "O65": [8.97, 3.46, 13.06], "O66": [13.6, 8.9, 11.7], "O67": [9.36, 6.72, 6.78], "O68": [0.82, 0.82, 5.74], "O69": [2.44, 3.52, 12.39], "O70": [7.61, 9.08, 9.07], "O71": [3.99, 6.8, 2.36], "O72": [4.2, 6.32, 5.82], "O73": [7.81, 3.28, 6.62], "O74": [9.55, 9.46, 2.18], "O75": [2.21, 4.11, 8.59], "O76": [9.97, 7.04, 10.69], "O77": [10.15, 0.45, 9.63], "O78": [0.04, 12.14, -0.8], "O79": [4.74, 3.26, 9.47], "O80": [6.17, 6.3, 8.95], "O81": [8.75, 0.69, 0.34], "O82": [6.63, 6.41, 0.06], "O83": [4.5, 4.07, 3.35], "O84": [7.11, 6.02, 4.21], "O85": [11.06, 3.02, 0.91], "O86": [7.36, 2.37, 10.06], "O87": [0.24, 6.95, 7.19], "O88": [5.2, 3.7, 0.49], "O89": [6.73, 9.67, 0.01], "O90": [1.15, 6.62, 0.94], "O91": [3.41, 9.48, 4.81], "O92": [10.41, 3.51, 3.92], "O93": [3.61, 9.33, -1.38], "O94": [6.29, -0.03, 4.3], "O95": [11.18, 3.22, 10.17], "O96": [3.25, 7.37, 8.6], "O97": [12.62, 5.98, 11.01], "O98": [12.51, -1.95, 6.03], "O99": [9.59, 9.13, 5.15], "O100": [1.11, 3.88, 2.87], "O101": [6.24, 9.04, 6.2], "O102": [10.73, 3.74, 7.1], "O103": [12.7, 9.93, 2.89], "O104": [10.87, 6.38, 4.28], "O105": [3.54, 0.73, 5.07], "Li106": [9.2, 2.0, 11.29]}}, "gap_in_hse06_ev": 4.82, "gap_in_r2scan_ev": 3.8, "levels": [{"charges": "+1/0", "above_valence_edge_in_hse06_ev": 4.02, "below_conduction_edge_in_hse06_ev": 0.8, "above_valence_edge_in_r2scan_ev": 3.35, "notes_on_hse06": ["Here a carrier lies mainly on the film's atoms beyond the defect's first neighbours at charge 0, in a trap that the film has anyway or that the defect made."]}], "states_in_hse06": [{"charge": "+1", "unpaired_electrons": 0, "lowest_of_the_charges_tried_at_fermi_levels": "below 4.02 eV", "formation_energy_in_r2scan_ev": -2.52, "correction_included_in_hse06_ev": 0.09, "bonds_of_the_added_Li": "O at 1.85, O at 1.87, O at 2.11, O at 2.11 Å", "other_minima": [{"uncorrected_energy_over_this_in_hse06_ev": 0.22, "unpaired_electrons": 0}], "unpaired_electrons_tried_in_either_method": [0], "starts": {"HSE06": 3, "r²SCAN": 13}, "largest_force_ev_per_angstrom": 0.016, "relaxed_positions_of_atoms_that_moved_over_0.15_angstrom": {"La1": [11.81, 5.28, 2.86], "La6": [9.31, 4.84, 5.72], "La8": [2.62, 7.13, 11.01], "La11": [8.53, 6.86, 9.04], "La32": [6.23, 4.51, 10.56], "La35": [8.56, 8.06, 0.34], "La39": [11.41, 4.87, 12.1], "O47": [4.06, 3.61, 6.19], "O54": [9.82, 6.36, 1.65], "O61": [8.43, 4.7, 9.76], "O65": [9.1, 3.65, 12.98], "O67": [9.46, 6.65, 7.06], "O69": [2.68, 3.36, 12.35], "O75": [2.16, 3.99, 8.48], "O76": [10.15, 6.63, 10.89], "O79": [4.69, 3.18, 9.33], "O85": [11.18, 3.16, 1.03], "O90": [1.27, 6.6, 1.04], "O95": [11.21, 3.36, 10.28], "O97": [13.01, 6.11, 11.05], "O104": [10.75, 6.41, 4.5], "Li106": [8.81, 5.14, 11.52]}}, {"charge": "0", "unpaired_electrons": 1, "carriers": "some trapped elsewhere in the film", "lowest_of_the_charges_tried_at_fermi_levels": "above 4.02 eV", "formation_energy_in_r2scan_ev": 0.83, "bonds_of_the_added_Li": "O at 1.84, O at 1.85, O at 2.04, O at 2.17 Å", "atoms_with_most_spin": [{"atom": "La5", "spin": 0.25, "from_the_added_atom_angstrom": 7.8, "bonds": "O at 2.30, O at 2.37, O at 2.42, O at 2.43, O at 2.57, O at 2.71 Å"}, {"atom": "La26", "spin": 0.21, "from_the_added_atom_angstrom": 5.7, "bonds": "O at 2.27, O at 2.31, O at 2.41, O at 2.43, O at 2.53 Å"}, {"atom": "La27", "spin": 0.14, "from_the_added_atom_angstrom": 9.0, "bonds": "O at 2.40, O at 2.40, O at 2.41, O at 2.44, O at 2.47, O at 2.48 Å"}], "other_minima": [{"uncorrected_energy_over_this_in_hse06_ev": 0.14, "unpaired_electrons": 1}, {"uncorrected_energy_over_this_in_hse06_ev": 0.25, "unpaired_electrons": 1}], "unpaired_electrons_tried_in_either_method": [1], "starts": {"HSE06": 4, "r²SCAN": 27}, "largest_force_ev_per_angstrom": 0.022, "relaxed_positions_of_atoms_that_moved_over_0.15_angstrom": {"La1": [11.8, 5.29, 2.88], "La6": [9.29, 4.85, 5.74], "La8": [2.59, 7.09, 11.02], "La11": [8.57, 6.88, 9.03], "La32": [6.28, 4.56, 10.61], "La34": [5.3, 8.51, 8.86], "La36": [2.37, 10.79, 9.44], "La38": [2.73, 2.46, 10.21], "La39": [11.39, 4.86, 12.13], "La40": [9.27, 2.77, 8.85], "O43": [13.52, 0.85, 9.78], "O47": [4.04, 3.6, 6.14], "O49": [3.92, 12.36, 10.43], "O50": [3.84, 9.97, 7.76], "O54": [9.8, 6.38, 1.67], "O55": [0.94, 9.75, 7.9], "O61": [8.5, 4.73, 9.76], "O65": [9.14, 3.66, 12.99], "O66": [13.61, 9.05, 11.67], "O67": [9.46, 6.69, 7.04], "O69": [2.77, 3.29, 12.27], "O75": [2.17, 3.88, 8.47], "O76": [10.14, 6.67, 10.92], "O78": [0.01, 12.3, -0.75], "O81": [8.85, 0.8, 0.4], "O85": [11.22, 3.28, 1.16], "O90": [1.26, 6.57, 1.04], "O92": [10.35, 3.57, 4.08], "O95": [11.23, 3.35, 10.3], "O96": [3.22, 7.2, 8.66], "O97": [12.98, 6.07, 11.06], "O101": [6.33, 9.05, 6.06], "O104": [10.74, 6.41, 4.52], "Li106": [8.84, 5.21, 11.5]}}]}